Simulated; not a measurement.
{"formula": "K3TiCl7", "space_group": "Cm", "property": "spin–orbit splittings at the band edges", "method": {"name": "r²SCAN with spin–orbit coupling", "program": "dft", "known_error": "In our tests on 11 semiconductors with no atom heavier than tellurium, r²SCAN's split-off energies were typically 5% under the measured ones (in Carrier and Wei, arXiv:cond-mat/0403409), while its gaps are usually too narrow, and its spin splittings have had only one test against measurement (Sakano et al., arXiv:1205.3005)."}, "notes": ["The bands, and so the gap, were made self-consistent with spin–orbit coupling, with no atom moved.", "Coordinates of k are in the reciprocal axes of the conventional cell.", "The remaining notes are on the crystal's structure and ground state.", "The gap of a halide in r²SCAN+rVV10 is typically 25 to 35% too narrow, by our tests."], "caution": "The crystal's structure or ground state is in some doubt; see the notes after the results.", "structure": {"cell": {"a": 8.726, "b": 9.302, "c": 8.095, "beta": 108.19}, "sites": [["K", "2a", 0, 0, 0], ["K", "4b", 0.0712, 0.2698, 0.5487], ["Ti", "2a", 0.4858, 0, 0.0618], ["Cl", "2a", 0.3578, 0, 0.2882], ["Cl", "2a", 0.6092, 0, 0.8432], ["Cl", "2a", 0.8869, 0, 0.6052], ["Cl", "4b", 0.1582, 0.3203, 0.2099], ["Cl", "4b", 0.3046, 0.175, 0.9063]], "relaxed_in": "r²SCAN+rVV10", "starting_structure": "a calculated one from the Alexandria database"}, "values": {"r²SCAN_gap_without_the_coupling_eV": 2.16, "r²SCAN_gap_with_the_coupling_eV": 2.15, "valence_top_at": "near k = (0.21, 0.71, −0.21)", "conduction_bottom_at": "Γ", "valence_spin_splitting_meV": 6, "conduction_spin_splitting_meV": 0, "conduction_spin_splitting_coefficient_α_eV_Å": "under 0.05"}, "ground_state": {"method": "r²SCAN+rVV10", "program": "dft", "energy_above_hull_meV_per_atom": 76, "magnetic_order": "none"}, "notes_on_the_results": {"notes": ["Without the coupling, the conduction edge at Γ has three levels within 209 meV. With it, the second pair of levels there lies 71 meV higher than the first, and the third 213 meV higher. The closest fit to one threefold level has a split-off energy of 35 meV. That doesn't count as a value, since unrelated levels can fit so small an energy by chance.", "Without the coupling, the valence edge isn't a threefold level that lies clear of the other bands, so it gets no split-off energy.", "Spins at the valence edge: the band's two branches lie 6.0 meV apart. The edge is a valley away from the k-points at which time reversal makes them meet, so it has no linear coefficient. Of such points the band comes nearest to the edge at the zone-boundary point k = (0.5, 0.5, −0.5), 8.9 meV lower, near which its branches part by 2αk, with α of 0.06 eV Å roughly along [3 −1 3], under 0.05 roughly along [2 −1 −3], and next to nothing at right angles to both.", "Spins at the conduction edge: the band's two branches lie within 1 meV of each other. Near Γ they have no splitting that is linear in k, or one with a coefficient under 0.05 eV Å. The fit gives about 0.012, which is too small to be resolved here.", "The remaining notes are on the crystal's structure and ground state.", "The crystal's relaxation moved far from the starting structure."]}, "run_times": {"this_property": ["r²SCAN single point, 2 runs (11 atoms): 15 s (32 k-points) and 32 s (128 k-points) on 4 vCPUs (Intel Xeon).", "r²SCAN single point with band energies (11 atoms, 32 k-points, bands at 89 k-points): 17 s on 16 vCPUs (Intel Xeon).", "r²SCAN single point with band energies, 2 runs (11 atoms, 32 k-points): 17 s (bands at 15 k-points) and 25 s (bands at 41 k-points) on 4 vCPUs (Intel Xeon).", "r²SCAN+SOC single point with band energies (11 atoms, 32 k-points, with a search for the band edges over many further k-points): 63 s on 16 vCPUs (Intel Xeon).", "Together these used 27 vCPU-minutes."]}}